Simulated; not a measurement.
{"formula": "Y4MgNi", "space_group": "F-43m", "property": "electric field gradients and quadrupole couplings", "method": {"name": "r²SCAN", "program": "our DFT code", "known_error": "In our tests on 74 crystals, none a known magnet or with a U, 83 quadrupole couplings lay typically 10% from the measured ones, but small ones can be far off, and in four salts with nearly degenerate d orbitals Fe's Mössbauer splittings were mostly 1.6 to 3 times too large."}, "notes": ["The gradients are for atoms at rest. Vzz is the tensor's principal value of largest size. A coupling is the size of eQVzz/h, for the isotope's tabulated quadrupole moment Q (Stone, IAEA, INDC(NDS)-0833, 2021). A site's number counts its element's sites in the structure's order.", "The gradient at Ni is less sure than the known error says. In our repeats of gradients over 0.3 × 10²¹ V/m² that passed our other checks, our DFT code's and VASP's sizes differed by over a quarter at 17 of 48 sites of Ni and 12 of 44 of Ir, against 4% of all others.", "The gradients are those of the magnetic state, whose order, uneven filling of the orbitals or slight distortion can give a site a gradient or an asymmetry that the structure's symmetry forbids. Where it makes a site's atoms differ, the largest is given. An NQR line leaves out the hyperfine field of that order, which would split it."], "caution": "Some of these results are doubtful; see the notes after them.", "structure": {"cell": {"a": 13.709}, "sites": [["Y", "16e", 0.0954, 0.0954, 0.0954], ["Y", "24f", 0.3142, 0, 0], ["Y", "24g", 0.5627, 0.25, 0.25], ["Mg", "16e", 0.3287, 0.3287, 0.3287], ["Ni", "16e", 0.8916, 0.8916, 0.8916]], "relaxed_in": "r²SCAN", "starting_structure": "a calculated one from the Materials Project"}, "values": {"sites": {"Y1": {"Vzz_1e21_V_per_m2": -0.03}, "Y2": {"Vzz_1e21_V_per_m2": 1.62, "asymmetry": 0.69}, "Y3": {"Vzz_1e21_V_per_m2": -4.69, "asymmetry": 0.4}, "Mg": {"Vzz_1e21_V_per_m2": -0.14, "asymmetry": 0.0, "Vzz_axis": "along ⟨111⟩", "isotope": "25Mg", "quadrupole_coupling_size_MHz": 0.666, "highest_NQR_line_MHz": 0.2}, "Ni": {"Vzz_1e21_V_per_m2": 7.48, "asymmetry": 0.0, "isotope": "61Ni", "quadrupole_coupling_size_MHz": 29.3, "highest_NQR_line_MHz": 14.7}}}, "ground_state": {"method": "r²SCAN", "program": "our DFT code", "energy_above_hull_meV_per_atom": 0, "magnetic_order": "ferromagnetic", "kind_of_order_is_decided_in_this_method": false}, "notes_on_the_results": {"notes": ["Among the atoms of Mg, Vzz lies along 4 different directions.", "At Y1, Y2, Y3 and Ni, a coarser mesh of k-points may change the gradient by up to a quarter, or by 0.04 × 10²¹ V/m² where it is small.", "At Y1 the asymmetry comes out as 0.00. Only Vzz is given as a value, and it shows only that the gradient is near zero, since in a metal so small a one may be mostly the k-mesh's noise.", "The remaining notes are on the crystal's structure and ground state.", "The magnetic order is undecided, since the lowest states are too close to rank with confidence. DFT often gives a metal weak moments that the real one lacks, so this one's may not be real."]}, "run_times": {"this_property": ["Our DFT code, r²SCAN single point with electric field gradients, 2 runs (24 atoms, spin-polarised): 63 s (5×5×5 k-mesh) and 85 s (7×7×7 k-mesh) on 16 vCPUs (AMD EPYC)."]}}